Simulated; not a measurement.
{"formula": "WOF4", "space_group": "P-1", "property": "relaxed structure and ground state", "method": {"name": "PBE", "program": "VASP 6.6.1", "in_general": "The crystal is relaxed with density functional theory in VASP, a plane-wave PAW code, using PBE, a GGA functional, with spin. DFT starts from a learned potential's guess (PET-MAD or PET-OMat) where that lies near the starting structure, and from the starting structure too where the guess goes far. A few collinear magnetic orders are tried wherever a moment survives, and the relaxation keeps the starting symmetry unless such an order lowers it. All this is at 0 K, for perfectly ordered crystals, without zero-point energy, spin–orbit coupling, a Hubbard U or long-range dispersion forces. VASP gives the energies, forces and stresses, and our own optimiser moves the atoms and the cell, with the stress corrected for the finite cutoff.", "caveats": ["The real crystal has rings of four W joined through F, with O and F mixed on outer sites. This is an ordered model of it, in P-1."]}, "caution": "Some of these results are doubtful; see the notes after them.", "structure": {"cell": {"a": 5.927, "b": 9.308, "c": 9.388, "alpha": 110.55, "beta": 90.81, "gamma": 90.56}, "sites": [["W", "2i", 0.0189, 0.1827, 0.2846], ["W", "2i", 0.2386, 0.7312, 0.2606], ["O", "2i", 0.124, 0.1598, 0.1118], ["O", "2i", 0.3393, 0.5557, 0.2392], ["F", "2i", 0.0628, 0.313, 0.7993], ["F", "2i", 0.0915, 0.6198, 0.659], ["F", "2i", 0.1283, 0.7899, 0.4665], ["F", "2i", 0.0909, 0.9845, 0.2971], ["F", "2i", 0.2691, 0.2558, 0.4128], ["F", "2i", 0.2727, 0.8968, 0.7634], ["F", "2i", 0.3014, 0.7442, 0.0727], ["F", "2i", 0.5162, 0.1407, 0.6525]], "relaxed_in": "PBE", "starting_structure": "a guess, made by exchanging O and F in an entry of the Crystallography Open Database", "before_relaxation": {"space_group": "P-1", "cell": {"a": 5.15, "b": 8.676, "c": 8.676, "alpha": 112.42, "beta": 93, "gamma": 93}, "sites": [["W", "2i", 0, 0.2059, 0.2941], ["W", "2i", 0.2649, 0.7368, 0.2368], ["O", "2i", 0.1081, 0.1684, 0.1078], ["O", "2i", 0.3448, 0.5554, 0.228], ["F", "2i", 0.0782, 0.3331, 0.8331], ["F", "2i", 0.1081, 0.6078, 0.6684], ["F", "2i", 0.1285, 0.7816, 0.4734], ["F", "2i", 0.1285, 0.9734, 0.2816], ["F", "2i", 0.3103, 0.2844, 0.4224], ["F", "2i", 0.3103, 0.9224, 0.7844], ["F", "2i", 0.3448, 0.728, 0.0554], ["F", "2i", 0.4419, 0.1355, 0.6355]]}}, "values": {"volume_Å3_per_atom": 20.2, "density_g_per_cm3": 3.78, "formation_energy_eV_per_atom": -2.604, "band_gap_eV": 4.59, "least_direct_gap_eV": 4.6, "magnetic_order": "none"}, "notes_on_the_results": {"notes": ["Relaxed WOF₄: space group P-1, 24 atoms in the primitive cell, 20.20 Å³ per atom, 3.78 g/cm³", "Neighbours: W1 and W2 have 1 O at 1.69 Å and 5 F (4 at 1.85 to 1.94 and 1 at 2.43 to 2.44 Å) [WOF₅ octahedron, uneven bonds, angles 77 to 103°]. O1 and O2 have 1 W at 1.69 Å. F1, F2, F5, F6, F7 and F8 have 1 W at 1.85 to 1.86 Å. F3 and F4 have 2 W (1 at 1.94 and 1 at 2.43 to 2.44 Å) (166 to 170° apart).", "The strongest bonds, judged by their lengths, form separate W₄O₄F₁₆ groups, and the shortest contact between those is F–F at 3.13 Å.", "DFT ends in this structure both from the starting structure and from a learned potential's guess.", "Formation energy: −2.604 eV per atom, from bcc W (space group Im-3m), O₂ molecules and F₂ molecules.", "Magnetism: no moments survive from a start with parallel spins.", "Band gap (PBE): 4.59 eV, indirect, from the zone-boundary point k = (0.5, 0, 0) to a point near k = (0.24, 0.2, 0.17). The least direct gap is 4.60 eV, at the zone-boundary point k = (0.5, 0, 0). Here k is in the reciprocal axes of the conventional cell."], "on_the_method": {"caveats": ["Its layers, chains or molecules are all but unbound in this functional, so its volume probably depends on where the relaxation stopped."]}}, "run_times": {"this_calculation": ["The learned potential PET-MAD, first guess at the structure, which DFT may not use (24 atoms): 15 s on 4 vCPUs (AMD EPYC).", "VASP, PBE single point, 2 runs (24 atoms, 16 k-points, spin-polarised, light settings): 69 s to 1.9 min each on 32 vCPUs.", "The learned potential PET-OMat, finite-difference Hessian to precondition DFT's relaxation, 6 runs (24 atoms): 12 to 14 s each on 4 vCPUs (AMD EPYC), summing to 76 s.", "VASP, PBE relaxation, 6 runs (24 atoms): from 7.7 min (8 k-points, 8 steps) to 16 min (12 k-points, 20 steps) on 32 vCPUs, summing to 64 min.", "VASP, PBE single point with band energies (24 atoms, 24 k-points, bands at 159 k-points): 7.4 min on 32 vCPUs (Intel Xeon).", "Together these used 40 vCPU-hours."]}}